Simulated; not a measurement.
{"formula": "Hf2ON2", "space_group": "P1", "property": "point defect", "of": {"defect": "O vacancy", "site": ["O", "1a", 0.5558, 0.0291, 0.7769]}, "method": {"name": "r²SCAN supercell at one k-point, searched from several starting structures in PBEsol, corrected for its size, and set against HSE06's band edges", "program": "VASP 6.6.1, with our DFT code for the band edges and the permittivity, and pydefect 0.10.1 for the correction", "known_error": "Seven anion vacancies' levels were 0.6 eV from measured ones on average; formation energies were 0.5 eV off for Schottky and Frenkel pairs, nearly all in halides, and a like calculation of neutral oxygen vacancies was 0.8 eV off."}, "notes": ["Charges from +2 to 0 were calculated, in a supercell of 80 atoms whose images lie 10.0 Å apart. There, at one mean-value k-point, away from Γ, VASP relaxed seven defect structures with PBEsol, and then, with r²SCAN, the best at each charge that the defect held. A relaxation stops, often at its first step in the second functional, once it is predicted to gain under 4 meV more in the first or 8 meV in the second, and that gain is counted. One that runs out of steps may have up to 50 meV left. The size correction (after Kumagai and Oba) uses a static permittivity of 24 to 26 by axis. Of three sites it is on the one that is lowest at a charge of +2, by 0.44 and 0.61 eV in PBEsol. Its other charges were started only there, and on another site its levels may differ. Of the eight sites that O has, only three were calculated.", "The remaining notes are on the crystal's structure and ground state.", "The gap in r²SCAN is typically 20 to 30% too narrow, by our tests."], "caution": "Some of these results are doubtful; see the notes after them.", "structure": {"cell": {"a": 8.684, "b": 8.703, "c": 8.708, "alpha": 109.33, "beta": 109.51, "gamma": 109.39}, "sites": [["Hf", "1a", 0, 0, 0], ["Hf", "1a", 0.0101, 0.5, 0.5016], ["Hf", "1a", 0.036, 0.2511, 0.7815], ["Hf", "1a", 0.2265, 0.4716, 0.2614], ["Hf", "1a", 0.2621, 0.2144, 0.4668], ["Hf", "1a", 0.2725, 0.7152, 0.9689], ["Hf", "1a", 0.3003, 0.0375, 0.7523], ["Hf", "1a", 0.4831, 0.7432, 0.7117], ["Hf", "1a", 0.5101, 0.001, 0.4894], ["Hf", "1a", 0.5303, 0.5073, 0.0077], ["Hf", "1a", 0.5488, 0.2533, 0.2856], ["Hf", "1a", 0.7275, 0.9585, 0.2493], ["Hf", "1a", 0.7551, 0.7825, 0.5299], ["Hf", "1a", 0.7696, 0.2968, 0.0369], ["Hf", "1a", 0.7929, 0.5306, 0.7409], ["Hf", "1a", 0.9803, 0.7546, 0.2206], ["O", "1a", 0.0552, 0.9895, 0.766], ["O", "1a", 0.0639, 0.7807, 0.0134], ["O", "1a", 0.2375, 0.7772, 0.7392], ["O", "1a", 0.2675, 0.2704, 0.7287], ["O", "1a", 0.2849, 0.238, 0.2262], ["O", "1a", 0.2885, 0.5127, 0.0482], ["O", "1a", 0.5558, 0.0291, 0.7769], ["O", "1a", 0.7884, 0.2304, 0.2672], ["N", "1a", 0.0089, 0.4627, 0.7349], ["N", "1a", 0.024, 0.5448, 0.2754], ["N", "1a", 0.2409, 0.9575, 0.475], ["N", "1a", 0.2532, 0.4657, 0.5156], ["N", "1a", 0.4645, 0.9669, 0.2257], ["N", "1a", 0.4765, 0.727, 0.45], ["N", "1a", 0.5003, 0.2602, 0.0321], ["N", "1a", 0.5177, 0.7343, 0.9622], ["N", "1a", 0.5436, 0.2743, 0.5446], ["N", "1a", 0.7433, 0.4907, 0.9544], ["N", "1a", 0.7447, 0.7663, 0.7746], ["N", "1a", 0.7518, 0.7271, 0.2706], ["N", "1a", 0.7752, 0.5336, 0.4843], ["N", "1a", 0.7886, 0.047, 0.5361], ["N", "1a", 0.9653, 0.2254, 0.984], ["N", "1a", 0.9786, 0.0157, 0.2351]], "relaxed_in": "r²SCAN", "starting_structure": "a calculated one from the Materials Project"}, "values": {"host_band_gap_eV": 3.16, "stable_charges": [2, 1, 0], "further_charges_may_be_stable": true, "transition_levels": [{"charges": "+2/+1", "above_valence_band_eV": 1.63, "below_conduction_band_eV": 1.52}, {"charges": "+1/0", "above_valence_band_eV": 2.12, "below_conduction_band_eV": 1.04}], "formation_energy_with_fermi_level_at_valence_band_top_eV": {"+2": -1.6, "+1": 0.03, "0": 2.15}, "formation_energy_with_fermi_level_in_mid_gap_eV": 1.55, "growth_for_these_energies": {"favours_the_defect": "most", "chemical_potentials_from_elements_at_0_K_eV": {"O": -4.59}, "in_equilibrium_with": ["solid Hf₃N₄ from the Materials Project", "solid Hf₃O₃N₂ from our own calculations", "solid Hf₇N₈ from OQMD"]}, "opposite_growth": {"chemical_potentials_from_elements_at_0_K_eV": {"O": -4.28}, "in_equilibrium_with": ["N₂ gas at 1000 K and 1 bar", "solid Hf₃N₄ from the Materials Project", "solid Hf₃O₃N₂ from our own calculations"], "adds_to_formation_energy_eV": 0.31}, "unpaired_electrons": {"+2": 0, "+1": 1, "0": 0}, "capture_of_a_carrier": {"charge_before": 1, "captures": "hole", "zero_phonon_line_eV": 1.63, "relaxation_energy_eV": 0.72, "mean_phonon_energy_meV": 46, "huang_rhys_factor": 15.7, "classical_barrier_to_nonradiative_capture_eV": 0.29, "emission_peak_if_radiative_eV": 0.92, "emission_width_at_300_K_eV": 0.51}}, "ground_state": {"method": "r²SCAN", "program": "our DFT code", "energy_above_hull_meV_per_atom": 6, "magnetic_order": "none"}, "notes_on_the_results": {"notes": ["Aligned by the mean electrostatic potential, HSE06's valence-band top lies 0.46 eV below r²SCAN's, and its conduction-band bottom 0.25 eV above r²SCAN's, whose gap is 2.45 eV with the supercell's settings. These values leave out spin–orbit coupling, which hardly changes the ground state's gap. Unless it is said below, a deep level stays put while those edges move, so its depth changes by that edge's shift.", "At a charge of +2, its 4 nearest Hf (at first 2.17 to 2.31 Å away) move about 0.2 Å outwards. At a charge of +1, with one unpaired electron and 56% of the atoms' spin on four Hf, its 4 nearest Hf (at first 2.17 to 2.31 Å away) move about 0.1 Å outwards. At a charge of 0, its 4 nearest Hf (at first 2.17 to 2.31 Å away) move by under 0.05 Å on average.", "These energies put the crystal 3 meV per atom above its competing phases of other formulas, which is within the functional's error, so it is taken as level with them, which narrows the chemical potentials' range or fixes them.", "At a charge of +1 the defect can capture a hole from the valence-band top, which frees 1.63 eV. The atoms then move, by 2.9 amu^½ Å in mass-weighted distance, and give 0.72 eV to phonons, so the emission peaks at 0.92 eV. Of that relaxation, 0.19 eV is the correction for the cell's size, mostly for the ions' polarisation beyond it. The motion and its forces are only those within the cell. By the forces that set off that motion, the phonons' mean energy is 46 meV, and so the Huang–Rhys factor is 16. That makes the band 0.43 eV wide at half its height in the cold, and 0.51 eV at 300 K. The two states' parabolas cross 0.29 eV up, which is the classical barrier to capture without light. Any error in HSE06's gap passes into these energies. Stiff modes rule the phonons' mean energy, so the Huang–Rhys factor is a lower bound. The hole is taken from its band's edge, though by this method it first traps itself in this crystal, by perhaps 0.25 eV, which would lower the zero-phonon line by as much. In our tests in GaN, this method's emission peaks were 0.15 to 0.9 eV too low.", "No run was made at a negative charge, since the search stops where PBEsol shows no level of the defect's own for more electrons, so such a state isn't ruled out.", "N₂ and O₂ are taken as no richer than at 1000 K and 1 bar, and all else is at 0 K. With the Fermi level less than 0.80 eV above the valence-band top its energy is below zero, so it would form until it had pushed the Fermi level back.", "HSE06 often makes so wide a gap too narrow, by a few tenths of an eV or, in the widest, by over 2 eV, so levels may lie further from one edge or both than is given, and one just inside the true gap may be missed. The edges' error also passes into the formation energies of charged states, and of those with a shallow or localised carrier.", "The remaining notes are on the crystal's structure and ground state.", "The crystal lies 6 meV per atom above another structure of this formula, one from the Materials Project in space group P1 too but with its atoms arranged differently."]}, "run_times": {"this_property": ["Our DFT code, r²SCAN single point (40 atoms, 3×3×3 k-mesh): 17 s on 16 vCPUs (AMD EPYC).", "Our DFT code, HSE06 single point with band energies (40 atoms, 3×3×3 k-mesh, bands at 3 k-points): 11 min on 32 vCPUs (Intel Xeon).", "Our DFT code, r²SCAN single point with band energies (40 atoms, 48 k-points, bands at 4 k-points): 1.7 min on 16 vCPUs (Intel Xeon).", "Our DFT code, r²SCAN DFPT Γ-point phonons, permittivity and Born charges with their ground state (40 atoms, 3×3×3 k-mesh, further k-points of its own for the field's response): 9.5 min on 16 vCPUs (AMD EPYC).", "pydefect, finite-size charge corrections, 9 runs: 2 to 3 s each on 4 vCPUs, summing to 20 s.", "Its runs, timed or not, include those on the perfect crystal, and any on an element, but not those behind its hull of competing phases."]}}